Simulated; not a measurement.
{"formula": "TaCl5", "space_group": "C2/m", "property": "relaxed structure and ground state", "method": {"name": "r²SCAN", "program": "ABINIT 10.8.3", "in_general": "The crystal is relaxed with density functional theory in ABINIT, a plane-wave PAW code, using r²SCAN, a meta-GGA functional, with spin. DFT starts from a learned potential's guess (PET-MAD or PET-OMat) where that lies near the starting structure, and from the starting structure too where the guess goes far. A few collinear magnetic orders are tried wherever a moment survives, and the relaxation keeps the starting symmetry unless such an order lowers it. All this is at 0 K, for perfectly ordered crystals, without zero-point energy, spin–orbit coupling, a Hubbard U or long-range dispersion forces. ABINIT's PAW files are the JTH set, which was made with PBE."}, "values": {"volume_Å3_per_atom": 28.85, "density_g_per_cm3": 3.44, "formation_energy_eV_per_atom": -1.591, "band_gap_eV": 3.11, "least_direct_gap_eV": 3.12, "magnetic_order": "none"}, "structure": {"cell": {"a": 19.001, "b": 18.079, "c": 6.048, "beta": 90.62}, "sites": [["Ta", "4g", 0, 0.1096, 0], ["Ta", "8j", 0.1668, 0.3904, 0.4794], ["Cl", "4i", 0.0494, 0, 0.2184], ["Cl", "4i", 0.2829, 0, 0.7338], ["Cl", "4i", 0.3832, 0, 0.3069], ["Cl", "8j", 0.0535, 0.1889, 0.2379], ["Cl", "8j", 0.0691, 0.4025, 0.2507], ["Cl", "8j", 0.0987, 0.0978, 0.7822], ["Cl", "8j", 0.1122, 0.3113, 0.7117], ["Cl", "8j", 0.2211, 0.3109, 0.2474], ["Cl", "8j", 0.2351, 0.0978, 0.293]], "relaxed_in": "r²SCAN", "starting_structure": "a measured one from the Crystallography Open Database", "before_relaxation": {"space_group": "C2/m", "cell": {"a": 18.278, "b": 17.766, "c": 5.85, "beta": 90.62}, "sites": [["Ta", "4g", 0, 0.1106, 0], ["Ta", "8j", 0.1667, 0.3893, 0.4772], ["Cl", "4i", 0.052, 0, 0.225], ["Cl", "4i", 0.2806, 0, 0.7446], ["Cl", "4i", 0.3858, 0, 0.3014], ["Cl", "8j", 0.056, 0.1915, 0.2408], ["Cl", "8j", 0.0651, 0.4019, 0.244], ["Cl", "8j", 0.1021, 0.0974, 0.7735], ["Cl", "8j", 0.1109, 0.3089, 0.7155], ["Cl", "8j", 0.2226, 0.3087, 0.2389], ["Cl", "8j", 0.2316, 0.0976, 0.2893]]}}, "measured": ["Measured at 193 K: a = 18.278 Å, b = 17.766 Å, c = 5.850 Å and β = 90.62° (Rabe and Müller, Zeitschrift für Kristallographie - New Crystal Structures 215, 1, 2000; COD 8101222). The relaxed volume is 9.4% larger. In the measured cell, the relaxed fractional coordinates put every atom within 0.09 Å of its measured place."], "notes_on_the_results": {"notes": ["Relaxed TaCl₅: space group C2/m, 36 atoms in the primitive cell, 28.85 Å³ per atom, 3.44 g/cm³", "Neighbours: Ta1 and Ta2 have 6 Cl at 2.26 to 2.55 Å [TaCl₆ octahedron, uneven bonds, angles 78 to 101°]. Cl1, Cl2 and Cl3 have 2 Ta at 2.55 Å (102° apart). Cl4, Cl5, Cl6, Cl7, Cl8 and Cl9 have 1 Ta at 2.26 to 2.31 Å. The shortest Ta–Ta distance is 3.96 Å.", "The strongest bonds, judged by their lengths, form separate Ta₂Cl₁₀ groups, and the shortest contact between those is Cl–Cl at 3.75 Å.", "Formation energy: −1.591 eV per atom, from bcc Ta (space group Im-3m) and Cl₂ molecules.", "Magnetism: no moments survive from a start with parallel spins.", "Band gap (r²SCAN): 3.11 eV, indirect, from Γ to the zone-boundary point k = (1, 0, 0). The least direct gap is 3.12 eV, at Γ. Here k is in the reciprocal axes of the conventional cell."]}, "run_times": {"this_calculation": ["The learned potential PET-MAD, first guess at the structure, which DFT may not use (36 atoms): 17 s on 4 vCPUs (AMD EPYC).", "ABINIT, r²SCAN single point (36 atoms, 4 k-points, spin-polarised, light settings): 23 min on 16 vCPUs (AMD EPYC).", "The learned potential PET-OMat, finite-difference Hessian to precondition DFT's relaxation, 2 runs (36 atoms): 13 to 14 s each on 4 vCPUs.", "ABINIT, r²SCAN relaxation, 2 runs (36 atoms): 61 min (24 k-points, 3 steps) and 97 min (4 k-points, 9 steps) on 16 vCPUs.", "ABINIT, r²SCAN single point with band energies (36 atoms, 12 k-points, bands at 61 k-points): 29 min on 16 vCPUs (AMD EPYC).", "Together these used 56 vCPU-hours."]}}